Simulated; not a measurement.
{"material": "Cr(110) on Nb-ended Nb₂AlC(0001) (211 MAX structure)", "family": "metal films on conducting carbides and nitrides", "design": {"metal": "Cr(110)", "substrate": "Nb2AlC(0001):Nb"}, "interface": "Cr(110) on Nb-ended Nb₂AlC(0001) (211 MAX structure)", "metal_structure": "bcc", "model": "A clean film on a clean face, at 0 K. It is strained to a common cell with at least six of its atoms to a layer, and never to a smaller one or a multiple of that, even where the two lattices match, so it usually meets the face at many different sites. The work of adhesion is the work to part them, or twice the metal's surface energy if that is less. The contact angle follows from it by the Young–Dupré equation.", "method": "r²SCAN+rVV10 with PAW at 450 eV, in our DFT code. The learned potential PET-MAD searched for the face's reconstruction and the film's placing, and DFT relaxed the lowest that it found, with the ceramic's lower half held and the film's outer layers rigid. There is no dipole correction. The metal's surface energy is for the film's own strain, by r²SCAN+rVV10 in our DFT code, with its own PAW datasets and a smooth cutoff centred on 480 eV. The crystal was strained in the plane as the film is, and its planes' spacing was relaxed. A slab of eight such planes, with one cell in the plane and so no room to reconstruct, was relaxed, and counted from that crystal. With no strain that method gives 3.13 J/m², against 3.13 at 450 eV in our DFT code. Each material's crystal, the ceramic's surface energy and an insulator's band edges were calculated once beforehand, and aren't among this design's timed runs. The crystals and edges are from our DFT code, and a surface energy whose method isn't given above is from our DFT code.", "check_against_measurements": {"summary": "The work of adhesion was compared with published wetting, mostly read at second hand (Samsonov 1980, Xiao 1996, Nicholas 1998, Frage 2002, and others). Nearly all is of liquid drops, whose works were divided by 0.78, the median ratio of the liquids' measured tensions to the calculated surface energies. Only six pairs on these crystals were scored, too few for a verdict. Changes between Ag, Cu, Co and Ni on TiN were 0.89 J/m² off, against 1.68 for predicting none. The one change of substrate was 2.7 J/m² off, against a single doubtful angle for Co on ZrN, so the least change is supported only for a change of metal. On TiN and TiC, Ag, Cu, Co and Sn came out 0.5 to 1.2 J/m² too high. Pairs that reacted in the laboratory or were disputed were left out, though some are allowed here, such as Co on TiC. The angle was not scored, and the height is unchecked. Those six are all on the rock salt structure. Two that were found later, Cu on Mo₂C and Ag on Ti₂SnC, were missed by 0.1 and 0.2 J/m². The second was calculated to wet fully, so its value is just twice silver's surface energy. The other structures are unchecked, as are films of Sb, Bi and compounds.", "properties": {"work of adhesion": {"bar": "missed, with an error in a change of 1.30 J/m² where at most 0.45 was allowed, on 4 independent changes where 8 were needed", "least_change_taken_as_resolved": "1.5 J/m²"}}}, "warnings": ["This face's ending names its highest atoms, or an ionic crystal's highest cation, which needn't make up its whole outer plane.", "This method makes chromium far too magnetic, with 2.4 to 2.8 μB inside test films and a lattice constant of 2.945 Å in our DFT code, and 2.7 μB and 2.950 Å for the crystal in VASP, against a measured 0.62 μB and 2.884 Å (as quoted by Harris-Lee et al. 2021, arXiv:2103.02532). Held nonmagnetic, in cells of other strains, its surface energy was a quarter higher, and its work to part about 0.1 J/m² higher on three oxides and 1.0 higher on one nitride. So its values needn't be real chromium's.", "The pair was screened for reactions by a potential with no spin, which can miss this metal's."], "caution": "Some of these results are doubtful; see the notes after them.", "work_of_adhesion_J_per_m2": 4.58, "work_to_part_J_per_m2": 4.58, "work_to_part_before_sides_relax_J_per_m2": 4.7, "work_to_part_by_PET_MAD_J_per_m2": 5.3, "given_back_as_sides_relax_J_per_m2": {"film": 0.05, "ceramic": 0.07}, "contact_angle_degrees": 53, "metal_surface_energy_J_per_m2": 2.87, "ceramic_surface_energy_mean_of_both_faces_J_per_m2": 2.66, "first_layer_above_highest_ceramic_atom_angstrom": 2.42, "first_layer_to_nearest_ceramic_atom": {"Cr–Nb": {"least_angstrom": 2.61, "mean_angstrom": 2.75, "film_atoms": 14, "film_atoms_near_the_least": 14, "near_means_within_angstrom": 0.35}, "Cr–C": {"least_angstrom": 3.69, "mean_angstrom": 3.84, "film_atoms": 14, "film_atoms_near_the_least": 14, "near_means_within_angstrom": 0.35}, "Cr–Al": {"least_angstrom": 7.23, "mean_angstrom": 7.28, "film_atoms": 14, "film_atoms_near_the_least": 14, "near_means_within_angstrom": 0.35}}, "in_the_top_angstrom_of_a_cell_of_the_bare_face": "1 Nb", "area_angstrom2": 91.5, "film_principal_strains": [0.0659, -0.0004], "angle_as_laid_between_film_shortest_in_plane_bond_and_face_shortest_repeat_degrees": 17.5, "k_mesh": [5, 2, 1], "crystals": ["Nb₂AlC is indexed in P63/mmc, with a = 3.099 Å, c = 13.924 Å, as DFT relaxed it. It started from the Materials Project's entry mp-996162, which PET-MAD relaxed first."], "structure_relaxed_by_PET_MAD": {"cell_angstrom": [[4.648, 2.684, 0.0], [-10.846, 13.419, 0.0], [0.0, 0.0, 30.878]], "elements": ["Nb", "Nb", "Nb", "Nb", "Nb", "Nb", "Nb", "Nb", "Nb", "Nb", "Nb", "C", "C", "C", "C", "C", "C", "C", "C", "C", "C", "C", "Nb", "Nb", "Nb", "Nb", "Nb", "Nb", "Nb", "Nb", "Nb", "Nb", "Nb", "Al", "Al", "Al", "Al", "Al", "Al", "Al", "Al", "Al", "Al", "Al", "Nb", "Nb", "Nb", "Nb", "Nb", "Nb", "Nb", "Nb", "Nb", "Nb", "Nb", "C", "C", "C", "C", "C", "C", "C", "C", "C", "C", "C", "Nb", "Nb", "Nb", "Nb", "Nb", "Nb", "Nb", "Nb", "Nb", "Nb", "Nb", "Al", "Al", "Al", "Al", "Al", "Al", "Al", "Al", "Al", "Al", "Al", "Cr", "Cr", "Cr", "Cr", "Cr", "Cr", "Cr", "Cr", "Cr", "Cr", "Cr", "Cr", "Cr", "Cr", "Cr", "Cr", "Cr", "Cr", "Cr", "Cr", "Cr", "Cr", "Cr", "Cr", "Cr", "Cr", "Cr", "Cr", "Cr", "Cr", "Cr", "Cr", "Cr", "Cr", "Cr", "Cr", "Cr", "Cr", "Cr", "Cr", "Cr", "Cr", "Cr", "Cr", "Cr", "Cr", "Cr", "Cr", "Cr", "Cr", "Cr", "Cr", "Cr", "Cr", "Cr", "Cr"], "positions_angstrom": [[-7.715, 11.61, 17.217], [-6.182, 8.983, 17.223], [-4.564, 11.645, 17.231], [-4.722, 6.237, 17.218], [-3.108, 8.902, 17.209], [1.634, 6.238, 17.226], [-1.565, 6.277, 17.206], [3.097, 3.572, 17.228], [0.041, 3.621, 17.2], [-6.269, 14.341, 17.206], [-9.33, 14.271, 17.183], [-7.761, 13.399, 15.952], [-6.159, 10.755, 15.97], [-4.658, 13.438, 15.998], [-4.664, 8.036, 15.953], [-3.075, 10.725, 15.961], [-3.117, 5.36, 15.993], [-1.561, 8.036, 15.926], [-1.517, 2.687, 15.953], [0.019, 5.39, 15.982], [-6.219, 16.096, 15.922], [1.554, 2.663, 15.959], [-6.183, 12.528, 14.713], [-4.641, 9.84, 14.71], [-7.74, 9.851, 14.719], [-3.108, 7.139, 14.706], [-1.554, 9.835, 14.701], [-1.544, 4.486, 14.71], [0.014, 7.146, 14.708], [-0.004, 1.792, 14.696], [1.559, 4.473, 14.708], [-9.295, 12.511, 14.702], [-7.755, 15.197, 14.692], [-7.742, 11.628, 12.451], [-6.201, 8.952, 12.455], [-4.643, 11.633, 12.452], [-4.651, 6.258, 12.445], [-3.103, 8.941, 12.447], [1.553, 6.263, 12.45], [-1.551, 6.264, 12.446], [3.095, 3.579, 12.448], [0.0, 3.585, 12.448], [-6.198, 14.307, 12.443], [1.546, 0.888, 12.442], [-6.198, 12.524, 10.206], [-4.648, 9.84, 10.206], [-7.747, 9.84, 10.206], [-3.099, 7.157, 10.206], [-1.55, 9.84, 10.206], [-1.55, 4.473, 10.206], [0.0, 7.157, 10.206], [0.0, 1.789, 10.206], [1.55, 4.473, 10.206], [-9.297, 12.524, 10.206], [3.099, 1.789, 10.206], [-7.746, 13.419, 8.96], [-6.197, 10.736, 8.96], [-4.647, 13.419, 8.96], [-4.647, 8.052, 8.96], [-3.098, 10.736, 8.96], [-3.098, 5.368, 8.96], [-1.548, 8.052, 8.96], [-1.548, 2.684, 8.96], [0.001, 5.368, 8.96], [0.001, 0.0, 8.96], [1.551, 2.684, 8.96], [-7.745, 11.631, 7.708], [-6.195, 8.947, 7.708], [-4.646, 11.631, 7.708], [-4.646, 6.263, 7.708], [-3.096, 8.947, 7.708], [1.552, 6.263, 7.708], [-1.547, 6.263, 7.708], [3.102, 3.58, 7.708], [0.003, 3.58, 7.708], [-6.195, 14.315, 7.708], [-9.294, 14.315, 7.708], [-6.198, 12.524, 5.5], [-4.648, 9.841, 5.5], [-7.747, 9.841, 5.5], [-3.099, 7.157, 5.5], [-1.549, 9.841, 5.5], [-1.549, 4.473, 5.5], [0.0, 7.157, 5.5], [0.0, 1.789, 5.5], [1.55, 4.473, 5.5], [-9.297, 12.524, 5.5], [3.099, 1.789, 5.5], [-5.589, 13.839, 19.568], [-2.906, 12.7, 19.506], [-3.89, 17.794, 19.5], [-9.99, 20.164, 19.562], [-6.976, 18.878, 19.517], [-12.646, 21.286, 19.527], [-10.862, 25.067, 19.485], [-3.56, 15.375, 19.532], [-5.43, 11.4, 19.581], [-6.321, 16.449, 19.509], [-7.353, 21.291, 19.533], [-9.203, 17.558, 19.489], [-10.131, 22.612, 19.578], [-13.178, 23.698, 19.473], [-4.921, 15.883, 21.383], [-2.074, 14.698, 21.404], [-7.776, 16.996, 21.398], [-8.829, 21.972, 21.401], [-10.619, 18.113, 21.382], [-11.744, 23.146, 21.404], [-14.644, 24.274, 21.407], [-4.307, 13.327, 21.39], [-12.309, 25.577, 21.399], [-7.192, 14.508, 21.405], [-8.357, 19.482, 21.405], [-5.444, 18.344, 21.396], [-11.239, 20.663, 21.391], [-9.437, 24.523, 21.401], [-5.78, 13.928, 23.296], [-2.902, 12.778, 23.296], [-4.009, 17.762, 23.296], [-9.764, 20.062, 23.296], [-6.887, 18.912, 23.296], [-12.642, 21.212, 23.296], [-10.871, 25.046, 23.296], [-3.456, 15.27, 23.296], [-5.227, 11.436, 23.296], [-6.333, 16.42, 23.296], [-7.44, 21.404, 23.296], [-9.211, 17.57, 23.296], [-10.318, 22.554, 23.296], [-13.195, 23.705, 23.296], [-4.895, 15.845, 25.378], [-2.017, 14.695, 25.378], [-7.772, 16.995, 25.378], [-8.879, 21.979, 25.378], [-10.65, 18.145, 25.378], [-11.757, 23.13, 25.378], [-14.634, 24.28, 25.378], [-4.341, 13.353, 25.378], [-12.31, 25.622, 25.378], [-7.219, 14.503, 25.378], [-8.326, 19.487, 25.378], [-5.448, 18.337, 25.378], [-11.203, 20.637, 25.378], [-9.432, 24.471, 25.378]]}, "structure_relaxed_by_DFT": {"cell_angstrom": [[4.648, 2.684, 0.0], [-10.846, 13.419, 0.0], [0.0, 0.0, 30.878]], "elements": ["Nb", "Nb", "Nb", "Nb", "Nb", "Nb", "Nb", "Nb", "Nb", "Nb", "Nb", "C", "C", "C", "C", "C", "C", "C", "C", "C", "C", "C", "Nb", "Nb", "Nb", "Nb", "Nb", "Nb", "Nb", "Nb", "Nb", "Nb", "Nb", "Al", "Al", "Al", "Al", "Al", "Al", "Al", "Al", "Al", "Al", "Al", "Nb", "Nb", "Nb", "Nb", "Nb", "Nb", "Nb", "Nb", "Nb", "Nb", "Nb", "C", "C", "C", "C", "C", "C", "C", "C", "C", "C", "C", "Nb", "Nb", "Nb", "Nb", "Nb", "Nb", "Nb", "Nb", "Nb", "Nb", "Nb", "Al", "Al", "Al", "Al", "Al", "Al", "Al", "Al", "Al", "Al", "Al", "Cr", "Cr", "Cr", "Cr", "Cr", "Cr", "Cr", "Cr", "Cr", "Cr", "Cr", "Cr", "Cr", "Cr", "Cr", "Cr", "Cr", "Cr", "Cr", "Cr", "Cr", "Cr", "Cr", "Cr", "Cr", "Cr", "Cr", "Cr", "Cr", "Cr", "Cr", "Cr", "Cr", "Cr", "Cr", "Cr", "Cr", "Cr", "Cr", "Cr", "Cr", "Cr", "Cr", "Cr", "Cr", "Cr", "Cr", "Cr", "Cr", "Cr", "Cr", "Cr", "Cr", "Cr", "Cr", "Cr"], "positions_angstrom": [[-7.733, 11.614, 17.153], [-6.185, 8.977, 17.17], [-4.586, 11.642, 17.178], [-4.717, 6.239, 17.177], [-3.106, 8.908, 17.157], [1.624, 6.244, 17.163], [-1.557, 6.288, 17.153], [3.096, 3.583, 17.166], [0.031, 3.617, 17.154], [-6.286, 14.359, 17.159], [-9.335, 14.286, 17.135], [-7.769, 13.406, 15.907], [-6.176, 10.748, 15.937], [-4.663, 13.439, 15.961], [-4.662, 8.04, 15.923], [-3.082, 10.723, 15.937], [-3.108, 5.373, 15.946], [-1.563, 8.041, 15.888], [-1.52, 2.692, 15.915], [0.018, 5.387, 15.937], [-6.217, 16.106, 15.884], [1.547, 2.671, 15.923], [-6.19, 12.526, 14.684], [-4.649, 9.849, 14.675], [-7.749, 9.847, 14.683], [-3.115, 7.149, 14.67], [-1.556, 9.842, 14.671], [-1.545, 4.487, 14.672], [0.012, 7.154, 14.672], [-0.006, 1.798, 14.662], [1.557, 4.48, 14.669], [-9.304, 12.513, 14.667], [-7.755, 15.199, 14.663], [-7.738, 11.626, 12.436], [-6.198, 8.951, 12.436], [-4.645, 11.632, 12.437], [-4.652, 6.256, 12.429], [-3.103, 8.942, 12.433], [1.557, 6.263, 12.433], [-1.55, 6.271, 12.433], [3.098, 3.579, 12.428], [0.0, 3.587, 12.431], [-6.204, 14.306, 12.429], [1.545, 0.886, 12.427], [-6.198, 12.524, 10.206], [-4.648, 9.84, 10.206], [-7.747, 9.84, 10.206], [-3.099, 7.157, 10.206], [-1.55, 9.84, 10.206], [-1.55, 4.473, 10.206], [0.0, 7.157, 10.206], [0.0, 1.789, 10.206], [1.55, 4.473, 10.206], [-9.297, 12.524, 10.206], [3.099, 1.789, 10.206], [-7.746, 13.419, 8.96], [-6.197, 10.736, 8.96], [-4.647, 13.419, 8.96], [-4.647, 8.052, 8.96], [-3.098, 10.736, 8.96], [-3.098, 5.368, 8.96], [-1.548, 8.052, 8.96], [-1.548, 2.684, 8.96], [0.001, 5.368, 8.96], [0.001, 0.0, 8.96], [1.551, 2.684, 8.96], [-7.745, 11.631, 7.708], [-6.195, 8.947, 7.708], [-4.646, 11.631, 7.708], [-4.646, 6.263, 7.708], [-3.096, 8.947, 7.708], [1.552, 6.263, 7.708], [-1.547, 6.263, 7.708], [3.102, 3.58, 7.708], [0.003, 3.58, 7.708], [-6.195, 14.315, 7.708], [-9.294, 14.315, 7.708], [-6.198, 12.524, 5.5], [-4.648, 9.841, 5.5], [-7.747, 9.841, 5.5], [-3.099, 7.157, 5.5], [-1.549, 9.841, 5.5], [-1.549, 4.473, 5.5], [0.0, 7.157, 5.5], [0.0, 1.789, 5.5], [1.55, 4.473, 5.5], [-9.297, 12.524, 5.5], [3.099, 1.789, 5.5], [-5.662, 13.872, 19.648], [-2.967, 12.733, 19.565], [-3.916, 17.828, 19.573], [-9.923, 20.122, 19.634], [-6.951, 18.849, 19.593], [-12.577, 21.253, 19.583], [-10.864, 25.069, 19.566], [-3.455, 15.348, 19.61], [-5.361, 11.378, 19.667], [-6.26, 16.405, 19.566], [-7.471, 21.311, 19.606], [-9.269, 17.603, 19.551], [-10.185, 22.635, 19.666], [-13.167, 23.702, 19.568], [-4.876, 15.861, 21.684], [-2.035, 14.691, 21.693], [-7.772, 16.999, 21.681], [-8.869, 21.985, 21.693], [-10.671, 18.136, 21.681], [-11.74, 23.152, 21.681], [-14.644, 24.27, 21.679], [-4.338, 13.346, 21.694], [-12.333, 25.609, 21.691], [-7.2, 14.521, 21.681], [-8.352, 19.473, 21.679], [-5.443, 18.342, 21.665], [-11.21, 20.648, 21.695], [-9.405, 24.496, 21.693], [-5.78, 13.932, 23.756], [-2.903, 12.781, 23.756], [-4.01, 17.766, 23.756], [-9.765, 20.066, 23.756], [-6.887, 18.916, 23.756], [-12.642, 21.216, 23.756], [-10.872, 25.05, 23.756], [-3.456, 15.273, 23.756], [-5.227, 11.439, 23.756], [-6.334, 16.424, 23.756], [-7.44, 21.408, 23.756], [-9.211, 17.574, 23.756], [-10.318, 22.558, 23.756], [-13.196, 23.708, 23.756], [-4.895, 15.848, 25.839], [-2.017, 14.698, 25.839], [-7.772, 16.999, 25.839], [-8.879, 21.983, 25.839], [-10.65, 18.149, 25.839], [-11.757, 23.133, 25.839], [-14.634, 24.283, 25.839], [-4.342, 13.356, 25.839], [-12.31, 25.625, 25.839], [-7.219, 14.507, 25.839], [-8.326, 19.491, 25.839], [-5.448, 18.341, 25.839], [-11.204, 20.641, 25.839], [-9.433, 24.475, 25.839]]}, "notes_on_the_results": {"warnings": ["To fit the cell, the film's area is enlarged by over 5%. The metal's surface energy is that strained film's. The comparison with measurements used unstrained ones, so it doesn't test this one.", "The work to part, the contact angle and any cap on the work of adhesion are the strained film's too. A thick film or a drop would shed the strain, and its values would need a less strained cell."]}, "run_times": ["search of a film's placings with PET-MAD (144 atoms): 82 s on 16 vCPUs (AMD EPYC).", "r²SCAN+rVV10 relaxation of a slab in our DFT code (144 atoms): 688 s on 60 vCPUs (AMD EPYC).", "r²SCAN+rVV10 relaxation of a slab in our DFT code, 5 runs (56 to 88 atoms): 35 to 271 s each on 16 vCPUs (AMD EPYC, Intel Xeon).", "r²SCAN+rVV10 relaxation of a metal's crystal and slab in our DFT code, 2 runs (16 atoms): 45 to 270 s each on 16 vCPUs (AMD EPYC, Intel Xeon)."]}